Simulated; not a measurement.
{"material": "amorphous Hf₂Si₂O₅N₂", "defect": "Ag in place of Si", "method": "These results are calculated by density functional theory, in the hybrid HSE06 unless a key names another functional. The film is modelled by 6 periodic cells, with no surface, which were chosen from 12 for a low energy, a wide gap and few dangling bonds. First the learned potential PET-MAD-S 1.6 quenched them from the melt at about 70 K/ps, with springs to keep hot anions from pairing. r²SCAN then aged each by keeping whichever of over 100 local disturbances lowered it, and r²SCAN+rVV10 relaxed it to zero stress. Plain r²SCAN then relaxed its atoms once more. Each site is a random Si atom of a cell. The film only relaxes about the defect, and isn't melted or annealed with it, so an impurity that was there during growth may be bonded otherwise. Our plane-wave PAW DFT code relaxed each charge at fixed volume and spin, first in r²SCAN (500 eV) from distorted starts and from the neighbouring charges' structures, and then in HSE06 (450 eV) from the best of those, at Γ. Spin–orbit coupling and zero-point motion are left out. Charged cells have Kumagai and Oba's correction, and vertical levels that of Gake et al., both in our own code, with the film's dielectric constants from perturbation theory in r²SCAN, at Γ in one to three of its cells.", "known_error": "In our tests, mostly on vacancies, H and main-group guests in oxides and nitrides, a site's thermodynamic level in HSE06 moved by 0.05 eV in VASP at the same structures (root mean square), by 0.2 in a cell four times as large, and by 0.2 with 60% more starts, which moved a mean of six sites by 0.1. Most hardly moved, and a few by 1 eV or more. Those starts moved HSE06's vertical levels by 0.4 eV, and formation energies in both HSE06 and r²SCAN by 0.2, apart from two sites in Si₃N₄. Where we compared them, HSE06's gaps of such cells lay from about 1.5 eV under measured ones (SiO₂ and AlN) to about 1 over (Nb₂O₅), so whether a level near an edge is in a real film's gap isn't settled.", "check_against_measurements": "We found no measured level of an identified defect in an amorphous nitride. In HSE06, eleven vertical levels in amorphous oxides were 0.9 eV from measured absorption, photoemission and detrapping energies (root mean square), which misses our bar of 0.6, though an absorption also has the attraction that these leave out. The error in a change was 1.2 eV, against 2.1 for predicting none. HSE06's thermodynamic levels in two silicate glasses failed against redox potentials in melts: under 80% of pairs were in order, and changes were worse than predicting none. A melt compensates each charge and these cells don't, and the errors follow the defect's charge, by about 1 eV for each unit.", "warnings": [], "definitions": "A level is the Fermi level at which two relaxed charges are equal in energy, whatever barrier lies between them. A vertical level keeps the atoms of its first charge, and has no attraction between electron and hole. Each method's edges are its own highest filled and lowest empty levels of the same cell with nothing added. They can be tail states, and they and the film's own traps can lie on the miscoordinated atoms that a fast quench leaves. U is the level at which a charge gains an electron less that at which it loses one. It is given only at sites where every carrier is on or beside the defect, and the spin on the Ag changes in both steps with no bond between anions made or broken, so its mean needn't be the difference of the mean levels. A carrier counts as spread if under about half of it lies in a sphere of 15 atoms' volume. So small a cell can't hold a shallow, hydrogen-like state. A state with no unpaired electron is spin-restricted. Each method has its own state of each charge, which is the lowest that it found, except that one with a spread carrier has to be 0.7 eV lower to count, and one with a carrier trapped elsewhere 0.5 eV. Charges that weren't tried can be lower, as the film itself can trap further carriers. A bond is any contact within 0.45 Å of the covalent radii's sum that no third atom bridges at over 80°. Formation energies have the Fermi level at the method's own valence edge, and exchange atoms with fcc Ag and Si. They leave out what the glass itself gained, where undoing the defect shows a gain. If the Ag held all the change, its formal valence would be the charge plus 4.", "charges_tried": ["0", "−1", "−2", "−3"], "sites": 6, "levels": [{"charges": "0/−1", "above_valence_edge_in_hse06_ev": {"mean": 1.29, "standard_deviation": 0.34, "sites": 6}, "below_conduction_edge_in_hse06_ev": {"mean": 3.1, "standard_deviation": 0.42, "sites": 6}, "above_valence_edge_by_site_in_hse06_ev": [1.29, 1.85, 0.8, 1.26, 1.31, 1.2], "above_valence_edge_where_all_carriers_are_on_or_beside_the_defect_in_hse06_ev": {"mean": 1.45, "standard_deviation": 0.35, "sites": 3}, "above_valence_edge_in_r2scan_ev": {"mean": 0.8, "standard_deviation": 0.2, "sites": 6}, "notes_on_hse06": ["At 2 of the 6 sites a carrier lies mainly on the film's atoms beyond the defect's first neighbours at charge −1, in a trap that the film has anyway or that the defect made.", "At 1 of the 6 sites the spin changes on the atoms beside the Ag, and hardly on the Ag itself.", "At 1 of the 6 sites a carrier lies mainly on the film's atoms beyond the defect's first neighbours at charge 0 and −1, in a trap that the film has anyway or that the defect made."]}, {"charges": "−1/−2", "above_valence_edge_in_hse06_ev": {"mean": 2.29, "standard_deviation": 0.45, "sites": 6}, "below_conduction_edge_in_hse06_ev": {"mean": 2.1, "standard_deviation": 0.37, "sites": 6}, "above_valence_edge_by_site_in_hse06_ev": [2.88, 1.71, 2.66, 1.85, 2.26, 2.36], "above_valence_edge_where_all_carriers_are_on_or_beside_the_defect_in_hse06_ev": {"mean": 2.32, "standard_deviation": 0.59, "sites": 3}, "above_valence_edge_in_r2scan_ev": {"mean": 1.42, "standard_deviation": 0.3, "sites": 6}, "notes_on_hse06": ["At 3 of the 6 sites a carrier lies mainly on the film's atoms beyond the defect's first neighbours at charge −1, in a trap that the film has anyway or that the defect made."]}, {"charges": "−2/−3", "above_valence_edge_in_hse06_ev": {"mean": 2.09, "standard_deviation": 0.43, "sites": 6}, "below_conduction_edge_in_hse06_ev": {"mean": 2.3, "standard_deviation": 0.61, "sites": 6}, "above_valence_edge_by_site_in_hse06_ev": [1.43, 2.33, 2.29, 2.5, 1.69, 2.28], "above_valence_edge_in_r2scan_ev": {"mean": 1.58, "standard_deviation": 0.39, "sites": 6}, "notes_on_hse06": ["At 1 of the 6 sites the spin changes on the atoms beside the Ag, and hardly on the Ag itself."]}, {"charges": "0/−2", "above_valence_edge_in_hse06_ev": {"mean": 1.79, "standard_deviation": 0.17, "sites": 6}, "below_conduction_edge_in_hse06_ev": {"mean": 2.6, "standard_deviation": 0.17, "sites": 6}, "above_valence_edge_by_site_in_hse06_ev": [2.09, 1.78, 1.73, 1.56, 1.78, 1.78], "above_valence_edge_where_all_carriers_are_on_or_beside_the_defect_in_hse06_ev": {"mean": 1.79, "standard_deviation": 0.19, "sites": 5}, "above_valence_edge_in_r2scan_ev": {"mean": 1.11, "standard_deviation": 0.2, "sites": 6}, "notes_on_hse06": ["At 1 of the 6 sites a carrier lies mainly on the film's atoms beyond the defect's first neighbours at charge 0, in a trap that the film has anyway or that the defect made."]}, {"charges": "−1/−3", "above_valence_edge_in_hse06_ev": {"mean": 2.19, "standard_deviation": 0.19, "sites": 6}, "below_conduction_edge_in_hse06_ev": {"mean": 2.2, "standard_deviation": 0.31, "sites": 6}, "above_valence_edge_by_site_in_hse06_ev": [2.15, 2.02, 2.48, 2.18, 1.97, 2.32], "above_valence_edge_where_all_carriers_are_on_or_beside_the_defect_in_hse06_ev": {"mean": 2.17, "standard_deviation": 0.15, "sites": 3}, "above_valence_edge_in_r2scan_ev": {"mean": 1.5, "standard_deviation": 0.15, "sites": 6}, "notes_on_hse06": ["At 3 of the 6 sites a carrier lies mainly on the film's atoms beyond the defect's first neighbours at charge −1, in a trap that the film has anyway or that the defect made."]}], "vertical_levels": [{"from_charge": "0", "to_charge": "−1", "above_valence_edge_in_hse06_ev": {"mean": 2.75, "standard_deviation": 0.64, "sites": 5}, "below_conduction_edge_in_hse06_ev": {"mean": 1.59, "standard_deviation": 0.7, "sites": 5}, "above_valence_edge_by_site_in_hse06_ev": [2.39, 2.89, 2.31, 3.8, null, 2.35], "notes_on_hse06": ["At 1 of the 6 sites there is no value, as a carrier lay away from the defect, the orbital nearest the gap wasn't the defect's, the changed state wasn't found on it, or a calculation failed. The mean leaves such sites out."]}, {"from_charge": "−1", "to_charge": "0", "above_valence_edge_in_hse06_ev": {"mean": 0.31, "standard_deviation": 0.13, "sites": 2}, "below_conduction_edge_in_hse06_ev": {"mean": 4.14, "standard_deviation": 0.12, "sites": 2}, "above_valence_edge_by_site_in_hse06_ev": [0.41, null, null, null, null, 0.22], "notes_on_hse06": ["At 4 of the 6 sites there is no value, as a carrier lay away from the defect, the orbital nearest the gap wasn't the defect's, the changed state wasn't found on it, or a calculation failed. The mean leaves such sites out."]}, {"from_charge": "−1", "to_charge": "−2", "above_valence_edge_in_hse06_ev": {"mean": 2.68, "sites": 1}, "below_conduction_edge_in_hse06_ev": {"mean": 1.49, "sites": 1}, "above_valence_edge_by_site_in_hse06_ev": [null, 2.68, null, null, null, null], "notes_on_hse06": ["At 5 of the 6 sites there is no value, as a carrier lay away from the defect, the orbital nearest the gap wasn't the defect's, the changed state wasn't found on it, or a calculation failed. The mean leaves such sites out."]}, {"from_charge": "−2", "to_charge": "−1", "above_valence_edge_in_hse06_ev": {"mean": 0.73, "standard_deviation": 0.2, "sites": 5}, "below_conduction_edge_in_hse06_ev": {"mean": 3.6, "standard_deviation": 0.35, "sites": 5}, "above_valence_edge_by_site_in_hse06_ev": [null, 0.83, 0.94, 0.75, 0.41, 0.73], "notes_on_hse06": ["At 1 of the 6 sites there is no value, as a carrier lay away from the defect, the orbital nearest the gap wasn't the defect's, the changed state wasn't found on it, or a calculation failed. The mean leaves such sites out."]}, {"from_charge": "−2", "to_charge": "−3", "above_valence_edge_in_hse06_ev": {"mean": 3.32, "standard_deviation": 0.33, "sites": 6}, "below_conduction_edge_in_hse06_ev": {"mean": 1.07, "standard_deviation": 0.47, "sites": 6}, "above_valence_edge_by_site_in_hse06_ev": [3.16, 3.37, 3.23, 3.86, 2.87, 3.42]}, {"from_charge": "−3", "to_charge": "−2", "above_valence_edge_in_hse06_ev": {"mean": 1.15, "standard_deviation": 0.24, "sites": 6}, "below_conduction_edge_in_hse06_ev": {"mean": 3.24, "standard_deviation": 0.41, "sites": 6}, "above_valence_edge_by_site_in_hse06_ev": [1.01, 1.29, 1.36, 1.36, 0.76, 1.1]}], "u_by_charge_in_hse06_ev": {"−2": {"mean": 0.62, "sites": 1}}, "states_in_hse06": [{"charge": "0", "sites_by_where_its_carriers_lie": {"on or beside the defect": 5, "some trapped elsewhere in the film": 1}, "sites_where_it_is_the_lowest_of_the_charges_tried_somewhere_in_the_gap": 6, "sites_by_unpaired_electrons": {"1": 6}, "sites_by_element_with_most_spin": {"N": 5, "Ag": 1}, "sites_with_a_new_bond_between_anions": {"N–N": 4, "N–O": 1}, "the_guests_spin_and_bonds_are_of": "the 5 of these sites with no carrier elsewhere", "spin_on_the_added_Ag_where_the_state_has_unpaired_electrons": {"mean": 0.13, "standard_deviation": 0.14, "sites": 5}, "bonds_of_the_added_Ag": {"O": {"mean_number": 2.0, "mean_length_angstrom": 2.34}, "N": {"mean_number": 1.6, "mean_length_angstrom": 2.13}}, "formation_energy_in_r2scan_ev": {"mean": 7.79, "standard_deviation": 0.71, "sites": 6}}, {"charge": "−1", "sites_by_where_its_carriers_lie": {"on or beside the defect": 3, "some trapped elsewhere in the film": 3}, "sites_where_it_is_the_lowest_of_the_charges_tried_somewhere_in_the_gap": 5, "sites_by_unpaired_electrons": {"0": 5, "2": 1}, "sites_by_element_with_most_spin": {"N": 1}, "sites_with_a_new_bond_between_anions": {"N–N": 4}, "the_guests_spin_and_bonds_are_of": "the 3 of these sites with no carrier elsewhere", "bonds_of_the_added_Ag": {"O": {"mean_number": 1.7, "mean_length_angstrom": 2.28}, "N": {"mean_number": 1.3, "mean_length_angstrom": 2.09}, "Si": {"mean_number": 0.3, "mean_length_angstrom": 2.9}}, "formation_energy_in_r2scan_ev": {"mean": 8.59, "standard_deviation": 0.55, "sites": 6}}, {"charge": "−2", "sites_by_where_its_carriers_lie": {"on or beside the defect": 6}, "sites_where_it_is_the_lowest_of_the_charges_tried_somewhere_in_the_gap": 2, "sites_by_unpaired_electrons": {"1": 6}, "sites_by_element_with_most_spin": {"Ag": 3, "N": 3}, "spin_on_the_added_Ag_where_the_state_has_unpaired_electrons": {"mean": 0.28, "standard_deviation": 0.12, "sites": 6}, "bonds_of_the_added_Ag": {"N": {"mean_number": 2.2, "mean_length_angstrom": 2.17}, "O": {"mean_number": 1.5, "mean_length_angstrom": 2.28}}, "formation_energy_in_r2scan_ev": {"mean": 10.01, "standard_deviation": 0.51, "sites": 6}}, {"charge": "−3", "sites_by_where_its_carriers_lie": {"on or beside the defect": 6}, "sites_where_it_is_the_lowest_of_the_charges_tried_somewhere_in_the_gap": 6, "sites_by_unpaired_electrons": {"0": 6}, "bonds_of_the_added_Ag": {"N": {"mean_number": 1.7, "mean_length_angstrom": 2.21}, "O": {"mean_number": 1.2, "mean_length_angstrom": 2.41}}, "formation_energy_in_r2scan_ev": {"mean": 11.58, "standard_deviation": 0.81, "sites": 6}}], "film": {"cells": 6, "atoms_in_a_cell": {"Hf": 20, "N": 20, "O": 50, "Si": 20}, "atoms_of_all_its_cells_by_number_of_bonds_in_r2scan": {"Hf": {"4": 2, "5": 24, "6": 61, "7": 29, "8": 3, "9": 1}, "N": {"3": 69, "4": 50, "5": 1}, "O": {"2": 114, "3": 172, "4": 14}, "Si": {"4": 116, "5": 4}}, "density_in_r2scan_rvv10_g_per_cm3": 6.23, "static_dielectric_constant_in_r2scan": 11.96, "electronic_dielectric_constant_in_r2scan": 3.82, "gap_in_hse06_ev": 4.39, "gap_in_r2scan_ev": 3.43, "cells_found_to_trap_one_hole_stably_with_nothing_added_in_hse06": "6 of 6", "level_of_that_hole_above_valence_edge_in_hse06_ev": {"mean": 0.72, "standard_deviation": 0.17, "sites": 6}, "cells_found_to_trap_one_electron_stably_with_nothing_added_in_hse06": "6 of 6", "level_of_that_electron_above_valence_edge_in_hse06_ev": {"mean": 3.81, "standard_deviation": 0.25, "sites": 6}}, "run_times": ["a batch of r²SCAN relaxations in our DFT code, 168 runs (110 atoms): 11 to 1,069 s each on 16 vCPUs (AMD EPYC, Intel Xeon).", "a batch of HSE06 relaxations in our DFT code, 42 runs (110 atoms): 49 to 2,421 s each on 16 vCPUs (AMD EPYC).", "a batch of HSE06 single points in our DFT code, 6 runs (110 atoms): 160 to 400 s each on 16 vCPUs (AMD EPYC)."]}